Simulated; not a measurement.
{"formula": "SnGe3Te4", "space_group": "Pmn2_1", "property": "refractive index and optical absorption", "method": {"name": "r²SCAN+rVV10 by independent particles, moved to HSE06's gap, without excitons, local fields, phonons or spin–orbit coupling", "program": "dft", "known_error": "In our tests on 54 crystals with direct gaps over 1.2 eV, it missed the refractive index measured below the gap by 3% on average, while Abbe numbers were about a quarter too high, and absorption near the edge was often only half the measured."}, "notes": ["If p, d or f levels of Te form a band edge, spin–orbit coupling mixes them, which can shrink the spread between polarisations.", "Coordinates of k are in the reciprocal axes of the conventional cell.", "The remaining notes are on the crystal's structure and ground state.", "Without spin–orbit coupling, a narrow gap in r²SCAN+rVV10 of a compound of Sb, Te, Hg or Tl can be too wide as well as too narrow."], "caution": "Some of these results are doubtful; see the notes after them.", "structure": {"cell": {"a": 12.126, "b": 6.128, "c": 6.145}, "sites": [["Sn", "2a", 0, 0.2387, 0], ["Ge", "2a", 0, 0.7777, 0.4872], ["Ge", "4b", 0.2495, 0.2838, 0.4846], ["Te", "2a", 0, 0.2435, 0.5167], ["Te", "2a", 0, 0.7458, 0.033], ["Te", "4b", 0.2435, 0.7411, 0.5326]], "relaxed_in": "r²SCAN+rVV10", "starting_structure": "a calculated one from the Alexandria database"}, "values": {"refractive_index_at_long_wavelengths": 6.17, "electronic_permittivity": 38.1, "refractive_index_at_589_nm": 4.64, "refractive_index_at_589_nm_by_polarisation": {"along a": 2.86, "along b": 5.54, "along c": 5.94}, "birefringence_at_long_wavelengths": 1.446, "birefringence_at_589_nm": 3.084, "abbe_number": null, "onset_of_direct_absorption_at_1_per_μm_eV": 0.79, "onset_above_band_gap_eV": 0.05, "onset_of_direct_absorption_at_10_per_μm_eV": 1.01, "direct_absorption_at_589_nm_per_μm": 110, "efficiency_of_an_ideal_solar_cell_0.5_μm_thick_by_direct_absorption_percent": 23.8}, "ground_state": {"method": "r²SCAN+rVV10", "program": "dft", "energy_above_hull_meV_per_atom": 41, "magnetic_order": "none"}, "notes_on_the_results": {"notes": ["Every transition is moved up by 0.18 eV, which makes the least direct gap 0.74 eV, as in HSE06. That is also its band gap.", "The transition across r²SCAN+rVV10's least direct gap, at a point near k = (0, 0.5, 0.45), is allowed: its Kane energy 2|p|²/m is 1.49 eV, as a mean over polarisations (0.00 along a, 4.5 along b and 0.00 along c). Another strong transition lies only 0.09 eV higher, and isn't counted.", "Some polarisation reaches 1 per μm at 0.75 eV, and at 0.86 eV all of them do, a spread of 0.11 eV. By axis, it is first reached at 0.79 eV along a, 0.75 eV along b and 0.86 eV along c.", "Up to 8 eV, the mean ε₂, smoothed, has peaks of 73 at 1.7 eV and 5.7 at 6.2 eV.", "Light of 589 nm lies above the direct gap, so the index there is the real part of a complex one, which we haven't tested and which can change fast with the wavelength. The mean index doesn't rise from 656 nm to 486, where it is 5.31 and 3.21, so it has no Abbe number.", "Sunlight (AM1.5G) offers 58.3 mA/cm² above the band gap of 0.74 eV, of which a film 500 nm thick on a mirror, with no reflection at its front, absorbs 56.0. With only the radiative loss of a perfect absorber with that gap, a film's efficiency would be 23.8%.", "Spin–orbit coupling, which is left out, narrows the least direct gap by 0.11 eV, and may move the onsets by as much.", "The onsets share the error of HSE06's gap. In our tests on 27 semiconductors to which it gave under 1 eV, HSE06 missed the measured gap by 0.2 eV on average."]}, "run_times": {"this_property": ["HSE06 single point with band energies (16 atoms, 54 k-points, bands at 11 k-points): 99 s on 32 vCPUs (AMD EPYC).", "r²SCAN+rVV10 single point with independent-particle optics, 2 runs (16 atoms, 64 k-points): 96 s (1 k-point for the optics, 26 empty bands) and 34 min (81 empty bands) on 4 vCPUs (AMD EPYC).", "Together these used 3.2 vCPU-hours."]}}